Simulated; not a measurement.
{"formula": "KNa7Pb2O7", "space_group": "P2_1/c", "property": "effective masses", "method": {"name": "r²SCAN without spin–orbit coupling or phonons, as the bare bands' conductivity masses, averaged over each edge's carriers at 300 K", "program": "The DFT code and BoltzTraP2 26.3.1", "known_error": "We have no test on bands as narrow as its holes', whose masses depend strongly on the functional, and whose real carriers often hop as small polarons, while in our tests the electrons' masses of 12 semiconductors were 8% off HSE06's."}, "notes": ["A carrier's mass is the harmonic mean over directions.", "The distance to the next band is the least at one k-point, among the states within 0.1 eV of the edge.", "A density-of-states mass gives the effective density of states at 300 K, and can lie under the conductivity mass where a band isn't parabolic.", "Values are capped at 50 mₑ. A heavier mass is only rough, and the interpolation's noise can make it far too light.", "Coordinates of k are in the reciprocal axes of the conventional cell.", "The remaining notes are on the crystal's structure and ground state.", "The gap in r²SCAN is typically 20 to 30% too narrow, by our tests."], "caution": "Some of these results are doubtful; see the notes after them.", "structure": {"cell": {"a": 17.522, "b": 5.929, "c": 10.601, "beta": 90.34}, "sites": [["K", "4e", 0.0362, 0.0178, 0.3605], ["Na", "4e", 0.0793, 0.0586, 0.0703], ["Na", "4e", 0.2059, 0.0978, 0.4092], ["Na", "4e", 0.2461, 0.6432, 0.542], ["Na", "4e", 0.3055, 0.1799, 0.6672], ["Na", "4e", 0.3218, 0.7148, 0.7944], ["Na", "4e", 0.3641, 0.1662, 0.9209], ["Na", "4e", 0.4711, 0.1696, 0.1865], ["Pb", "4e", 0.1425, 0.5664, 0.2492], ["Pb", "4e", 0.4225, 0.686, 0.0593], ["O", "4e", 0.0469, 0.516, 0.3611], ["O", "4e", 0.1182, 0.0654, 0.5717], ["O", "4e", 0.1665, 0.5916, 0.7215], ["O", "4e", 0.2401, 0.0449, 0.8452], ["O", "4e", 0.3191, 0.5287, 0.9852], ["O", "4e", 0.3613, 0.5117, 0.6191], ["O", "4e", 0.4165, 0.5123, 0.242]], "relaxed_in": "r²SCAN", "starting_structure": "a calculated one from the Materials Project"}, "values": {"electron_mass_mₑ": 1.1, "electron_masses_by_direction_mₑ": {"along b": 0.7, "along c": 0.72, "along a": 25}, "electron_density_of_states_mass_mₑ": 1.2, "effective_density_of_conduction_states_at_300_K_per_cm3": 3.2e+19, "conduction_bottom_at": "Γ", "distance_to_the_next_conduction_band_eV": 0.46, "hole_mass_mₑ": 35, "hole_masses_by_direction_mₑ": {"at 2° from c": 21, "along b": 30, "at 2° from the normal to the bc plane": "over 50"}, "hole_density_of_states_mass_mₑ": 11, "effective_density_of_valence_states_at_300_K_per_cm3": 8.8e+20, "valence_top_at": "zone-boundary point k = (0.5, 0, 0)", "distance_to_the_next_valence_band_eV": 0.0}, "ground_state": {"method": "r²SCAN", "program": "dft", "energy_above_hull_meV_per_atom": 2, "magnetic_order": "none"}, "notes_on_the_results": {"notes": ["The valence band comes within 0.02 eV of its top at Γ too.", "Holes, whose edge lies at the zone-boundary point k = (0.5, 0, 0): 21.2 mₑ at 2° from c, 29.9 along b and 240 at 2° from the normal to the bc plane, with a harmonic mean of 35.3. Their band comes within 0.02 eV of that edge at Γ, where the gap counts as direct. Their density-of-states mass, with all bands and valleys, is 10.7 mₑ. At the edge's own wavevector, the next band lies 0.16 eV lower. Among the states within 0.1 eV of the edge, that vertical distance falls to zero.", "A check of the slopes at some points suggests that the interpolation makes the holes about 8% too heavy."]}, "run_times": {"this_property": ["r²SCAN single point with band energies, 5 runs (68 atoms, 12 k-points): from 30 s (bands at 21 k-points) to 3.6 min (bands at 320 k-points) on 16 vCPUs, summing to 13 min.", "BoltzTraP2, band interpolation and Boltzmann transport (68 atoms, 5 bands, 308 irreducible k-points): 3 s on 4 vCPUs (AMD EPYC).", "Together these used 3.4 vCPU-hours."]}}